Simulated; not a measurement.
{"step": "Si–H → bare Si + H on a nearby anion", "site": "a dangling bond on Si, backed by two Si and one O", "place": "0.6 Å into the Si from interface 2, the lower (001) face of Si under HfSiO₄", "stack": "HfSiO₄ on Si(001)", "series": ["the step X–H → bare X + H on a nearby anion (X is the site's own atom), at the dangling bonds in a stack of HfSiO₄ on Si(001)"], "model": "The clean cell has 234 atoms and is 10.9 × 10.9 Å in the plane. It repeats 17 Å of Si and 16 Å of amorphous HfSiO₄, with no vacuum. The cell is a periodic stack of 17 Å of Si(001), at its own r²SCAN lattice in the plane, and 16 Å of amorphous HfSiO₄, of about 5.5 g/cm³. The channel's two faces have 24 Si–O and 4 Si–H bonds, and 2 Si–Si between their own atoms. The film has just enough oxygen to close every shell. The learned potentials NEP89 and PET-MAD melted the film and cooled it over about 160 ps, with restraints that kept the faces' chosen bonds, the layers and a small dipole, and kept it from crystallising. It was chosen from several such quenches for a clean gap and a weak field in the channel, in r²SCAN. r²SCAN made and undid 24 defects in it, to let it settle, and relaxed its atoms and its period. A real interface has many local structures, and this is only one model.", "method": "Plane-wave PAW DFT in our DFT code, with waves that fade out about a cutoff of 510 eV and end at 561, the one k-point (¼, ¼, ¼) and 0.01 eV of Gaussian smearing. A model of springs sketched routes for this step, with its possible partners and the sides from which they meet. A learned potential followed those, and proposed 4 routes. The meta-GGA r²SCAN took a single point at each one's top, and relaxed the ends of the lowest 3, with all atoms free in a fixed lattice. It ran a climbing-image nudged elastic band of five inner images on 2 of them, and the one with about the lowest top is given, with a preference for the named bonds and for low ends. The screened hybrid HSE06 then relaxed that route's ends and band again. The values in the double range-separated hybrid HISS are single points on HSE06's structures. The values in the GGA RPBE are single points on r²SCAN's structures. The periodic images of each stage's fitted dipole are removed by this study's own model of layered dielectrics. Every functional's start, top and end were solved with a search for lower electronic states. This is one step at one site of one model, and another mechanism can be lower. The energies have no vibrations, tunnelling or temperature.", "known_errors": "Against 10 measured activation energies of H₂'s reaction with dangling bonds and of the H's loss, with zero-point terms, HSE06 was 0.35 eV off on average (16% of their size). That missed our marks, but beat predicting no change between like cases. The others' mean misses were: HISS 0.36 eV (17%), r²SCAN 0.39 eV (18%). At the Si and Ge of a channel, its barriers counted from H₂ in the gas were on average 0.33 eV too low (21%), and its energies to free an H atom 0.48 eV too high (18%). Some of the measured barriers count from H₂ dissolved in the oxide, which could move that first error by 0.1 eV (6%) either way. Those are all in Si, SiGe, SiC or SiO₂, and no other material's, passivant's or step's energy was checked. In 162 cases drawn at random, a wider search from another seed found a top over 0.1 eV lower in r²SCAN for 11, by up to 1.05 eV (65% of its barrier). In 124 cases, VASP's r²SCAN barrier on the same structures differed by 0.01 eV on average (0.9%).", "conventions": "The reaction energy is the end's less the start's. Each is this route's own local minimum, with the reactants or the products side by side, and their lowest form can lie well under it. Atoms keep their numbers in the clean stack, but for added ones and the site's own H, which follow those, and z runs across the layers. Each near atom is given in one periodic image, so a bond may cross the cell's edge. An IAO charge is an atom's charge in our DFT code's intrinsic atomic orbitals.", "bonds_in_HSE06": {"broken": ["Si2–H235"], "formed": ["O123–H235"]}, "barrier_eV": {"HSE06": 2.41, "HISS": 2.65, "r²SCAN": 2.45, "RPBE": 2.27}, "reverse_barrier_eV": {"HSE06": 0.57, "HISS": 0.64, "r²SCAN": 0.55, "RPBE": 0.49}, "reaction_energy_eV": {"HSE06": 1.84, "HISS": 2.01, "r²SCAN": 1.9, "RPBE": 1.77}, "agreement_of_the_functionals": {"spread_of_the_barrier": "0.38 eV, or 16% of HSE06's barrier", "all_give_the_reaction_energy_one_sign": true}, "paths": {"HSE06": {"distance_along_it_angstrom": [0.0, 0.87, 1.67, 2.54, 3.4, 4.14, 4.83], "uncorrected_energy_eV": [0.0, 0.17, 1.64, 2.35, 2.49, 1.95, 1.89], "lengths_angstrom": {"Si2–H235": [1.48, 1.48, 1.93, 2.68, 3.38, 3.57, 3.48], "O123–H235": [3.67, 3.6, 3.14, 2.24, 1.42, 0.98, 0.97], "O210–H235": [2.33, 2.03, 1.17, 0.98, 1.08, 1.77, 1.88]}}, "r²SCAN": {"distance_along_it_angstrom": [0.0, 0.78, 1.51, 2.33, 3.15, 3.82, 4.57], "uncorrected_energy_eV": [0.0, 0.17, 1.56, 2.37, 2.53, 2.04, 1.95], "lengths_angstrom": {"Si2–H235": [1.48, 1.48, 1.87, 2.62, 3.32, 3.57, 3.49], "O123–H235": [3.66, 3.57, 3.13, 2.3, 1.51, 0.99, 0.98], "O210–H235": [2.32, 2.06, 1.29, 0.99, 1.05, 1.69, 1.87]}}}, "hydrogen's_vibrations_in_r²SCAN": {"moving_atoms_with_all_others_held": ["H235"], "harmonic_modes_per_cm": {"start": [648, 731, 2234], "top": [906, 1347, 2117], "end": [589, 1112, 3405]}, "note": "The top's unstable mode needs atoms that are held here, so it isn't among these, and the top's zero-point term keeps a mode too many.", "zero_point_energy_to_add_eV": {"barrier": {"H": 0.047, "D": 0.033}, "reverse_barrier": {"H": -0.046, "D": -0.032}, "reaction_energy": {"H": 0.093, "D": 0.065}}}, "rates": {"about": "Estimates as (kT/h) exp(−barrier/kT), with any zero-point term above, and with no entropy or tunnelling. They are for atoms that already lie as at that end, so the supply of a reactant isn't in them. A barrier under 0.15 eV has none, nor has a path with no top between its ends, or an end that is held or that lies over a dip. The isotope ratio is from the harmonic partition functions of the modes above. An error of 0.1 eV is a factor of 18 at 125 °C, and of 6 at 400 °C.", "forward at 125 °C": {"log10_per_second": {"HSE06": -18.2, "HISS": -21.2, "r²SCAN": -18.7, "RPBE": -16.4}, "spread_in_decades": 4.8, "rate_over_that_with_D_for_every_moving_H": 0.8}, "forward at 400 °C": {"log10_per_second": {"HSE06": -5.2, "HISS": -7.0, "r²SCAN": -5.5, "RPBE": -4.2}, "spread_in_decades": 2.8, "rate_over_that_with_D_for_every_moving_H": 0.9}, "reverse at 125 °C": {"log10_per_second": {"HSE06": 6.3, "HISS": 5.4, "r²SCAN": 6.5, "RPBE": 7.3}, "spread_in_decades": 1.9, "rate_over_that_with_D_for_every_moving_H": 1.6}, "reverse at 400 °C": {"log10_per_second": {"HSE06": 9.2, "HISS": 8.7, "r²SCAN": 9.4, "RPBE": 9.8}, "spread_in_decades": 1.1, "rate_over_that_with_D_for_every_moving_H": 1.3}}, "electrons_in_HSE06": {"gap of Si, eV": 1.13, "start": {"iao_charges": {"H235": -0.12, "Si2": 0.67, "O210": -0.85}}, "top": {"iao_charges": {"H235": 0.37, "Si2": 0.14, "O210": -0.8}, "localised orbitals over the valence edge of Si": [{"eV": 0.53, "spin": "both", "filling": 1.0, "largest_shares": {"Si2": 0.41, "Si10": 0.09, "Si9": 0.08}}]}, "end": {"iao_charges": {"H235": 0.39, "Si2": 0.14, "O210": -0.86}, "localised orbitals over the valence edge of Si": [{"eV": 0.38, "spin": "both", "filling": 1.0, "largest_shares": {"Si2": 0.41, "Si9": 0.09, "Si10": 0.08}}]}}, "ends_in_HSE06": {"start": [{"atom": "H235", "bonds_angstrom": {"Si2": 1.476}}, {"atom": "Si2", "bonds_angstrom": {"H235": 1.476, "O117": 1.648, "Si9": 2.318, "Si10": 2.32}, "bond_angles_degrees": [106.5, 107.2, 108.0, 108.0, 111.4, 115.6]}, {"atom": "O210", "bonds_angstrom": {"Si228": 1.626, "Hf230": 2.015, "Hf145": 2.684}, "bond_angles_degrees": [84.1, 89.8, 143.7]}], "end": [{"atom": "H235", "bonds_angstrom": {"O123": 0.973}}, {"atom": "Si2", "bonds_angstrom": {"O117": 1.714, "Si9": 2.367, "Si10": 2.371}, "bond_angles_degrees": [98.2, 98.6, 101.4]}, {"atom": "O210", "bonds_angstrom": {"Si228": 1.646, "Hf230": 2.057, "Hf145": 2.518}, "bond_angles_degrees": [87.8, 94.0, 145.4]}]}, "near_atoms_in_HSE06_angstrom": {"start": {"H235": [-0.89, 1.85, 0.98], "O210": [-1.01, 0.29, -0.74], "O123": [1.28, -1.01, 0.22], "Si228": [-0.27, 1.31, -1.77], "Hf145": [0.77, -1.49, -1.68], "O180": [0.95, 0.46, -2.28], "Si5": [1.76, -0.98, 1.77], "Hf230": [-2.39, -1.17, -0.61], "O160": [-0.96, -2.49, -1.43], "O148": [-0.17, 2.92, -1.47], "Si2": [-1.59, 2.55, 2.08], "O161": [-1.45, 1.63, -2.96], "Si12": [-0.02, -1.7, 3.17], "O119": [-3.61, -0.49, 0.71], "O122": [-2.16, -2.85, 0.7], "O229": [-3.16, -0.08, -2.18], "Si129": [-2.37, 0.39, -3.54], "O167": [-1.38, -0.63, -4.16], "Si9": [-2.82, 1.08, 3.37], "O117": [-2.67, 3.6, 1.41], "Si10": [-0.02, 3.82, 3.22], "Si3": [-3.62, 4.89, 1.78], "Si17": [-4.18, 2.51, 4.61]}, "top, those over 0.1 Å from the start": {"H235": [0.0, 0.0, 0.0], "O210": [-0.85, 0.38, -0.55], "O123": [1.17, -0.77, 0.23], "Si228": [-0.21, 1.38, -1.73], "Hf145": [0.92, -1.48, -1.81], "Hf230": [-2.35, -1.26, -0.58], "O160": [-0.8, -2.28, -1.42], "Si2": [-1.52, 2.48, 1.73], "O161": [-1.44, 1.6, -2.84], "O122": [-2.14, -2.97, 0.64], "O229": [-3.06, -0.14, -2.13], "O167": [-1.25, -0.57, -4.18], "Si9": [-2.76, 1.19, 3.29], "Si10": [-0.12, 3.73, 3.16], "Si3": [-3.7, 4.84, 1.84]}, "end, those over 0.1 Å from the start": {"H235": [0.55, -0.08, 0.35], "O210": [-0.89, 0.15, -0.83], "O123": [1.27, -0.74, 0.33], "Hf145": [0.66, -1.51, -1.92], "Si5": [1.82, -0.94, 1.95], "Si2": [-1.46, 2.4, 1.73], "Si9": [-2.73, 1.16, 3.3], "Si10": [-0.1, 3.71, 3.16]}}, "other_routes_in_r²SCAN": ["Its end relaxed to the start's bonds, or most of the way.", "Its top lies 0.17 eV over the given one's."], "run_times": ["r²SCAN relaxation in our DFT code (234 atoms): 97 s on 16 vCPUs (AMD EPYC).", "r²SCAN single point with a search for lower states in our DFT code, 4 runs (234 atoms): 191 to 1,607 s each on 16 vCPUs (AMD EPYC, Intel Xeon, Intel Xeon Platinum 8259CL).", "sketches of the reaction's routes from a model of springs: 4 s on 2 vCPUs (AMD EPYC).", "searches for saddles and their ends with a learned potential, and not DFT (234 atoms): 36 s on one shared H100.", "r²SCAN single point in our DFT code, 4 runs (234 atoms): 42 to 76 s each on 16 vCPUs (AMD EPYC, AMD EPYC 9755).", "r²SCAN relaxation of a reaction's end in our DFT code, 6 runs (234 atoms): 84 to 482 s each on 16 vCPUs (AMD EPYC, Intel Xeon).", "r²SCAN elastic band in our DFT code, 2 runs (234 atoms): 1,101 to 1,482 s each on 16 vCPUs (AMD EPYC).", "HSE06 relaxation in our DFT code (234 atoms): 419 s on 16 vCPUs (AMD EPYC).", "HSE06 single point with a search for lower states in our DFT code (234 atoms): 46 s on one H200.", "HSE06 relaxation of a reaction's end in our DFT code, 2 runs (234 atoms): 318 to 607 s each on 16 vCPUs (AMD EPYC, Intel Xeon 6975P-C).", "HSE06 elastic band in our DFT code (234 atoms): 7,921 s on 32 vCPUs (Intel Xeon).", "HSE06 single point with a search for lower states in our DFT code, 3 runs (234 atoms): 878 to 1,266 s each on 32 vCPUs (AMD EPYC, Intel Xeon).", "HISS single point with a search for lower states in our DFT code, 3 runs (234 atoms): 908 to 3,430 s each on 32 vCPUs (AMD EPYC, Intel Xeon).", "HISS single point with a search for lower states in our DFT code (234 atoms): 94 s on one H100.", "RPBE single point with a search for lower states in our DFT code, 4 runs (234 atoms): 101 to 246 s each on 16 vCPUs (AMD EPYC, Intel Xeon).", "r²SCAN displacements of hydrogen in our DFT code, 3 runs (234 atoms): 221 to 323 s each on 16 vCPUs (AMD EPYC, Intel Xeon, Intel Xeon 6975P-C)."]}